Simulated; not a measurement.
{"material": "amorphous In₉₁Zn₉ oxide", "family": "amorphous oxide semiconductors", "design": {"base": "In", "second": "Zn", "second_percent": 9, "third": null, "third_percent": 0, "fourth": null, "fourth_percent": 0}, "nominal_atomic_percent": {"In": 37.07, "O": 59.27, "Zn": 3.67}, "method": "One cell of this glass, which learned potentials quenched from the melt and DFT then relaxed. One cell's values scatter about the glass's. Springs kept the hot anions from pairing. So fast a quench leaves more disorder than a real glass has, and the composition may really crystallise or unmix. VASP then calculated the cells in r²SCAN+rVV10 at one k-point, without spin. A cell counts as relaxed if no force is over 0.15 eV/Å. A learned potential proposes how the ions follow a strain or a field, and directions in which it slides are pinned. That can leave one cell's modulus a fifth too high. The moduli are Voigt's averages, an upper bound. Neighbours are counted within 1.32 times the cation's usual distance to its three nearest anions, and their means are over the cations. The mean bond length averages each kind of bond's median. The formation energy is from the elements' crystals and molecules, whose runs had their own cutoff and k-meshes, with no correction. The electrons' responses are plain r²SCAN's. ε∞ is from our DFT code, by perturbation theory on a 3×3×3 mesh, with the cells as VASP had relaxed them. The ions' part of κ is VASP's, with Born charges from a finite field at one k-point. The spectrum is VASP's, of independent electrons on a 3×3×3 mesh, with the empty bands raised by HSE06's shift. Tauc's line is fitted where α is 30,000 to 200,000 per cm, and no gap is given where it ends well below the cells' lowest transitions. The index is at 633 nm, from our DFT code's ε∞, with that spectrum's dispersion.", "check_against_measurements": {"summary": "Against measurements on dense films and bulk glasses of oxides and oxynitrides, this method's mean error, and its root-mean-square error in a change, were: density 1% low and 5% (45 cases); Young's modulus 18% low and 21% (29 cases); index 1% high and 3% (34 cases); dielectric constant κ 3% low and 37% (76 cases); Tauc gap 13% low and 23% (31 cases, and 1 with no value). Over amorphous materials of all sorts, they were 1% high and 2% for 50 bond lengths, and 1% high and 13% for 53 coordination numbers. No formation energy or thermal conductivity was compared. Those cases had ε∞ from VASP's finite field at one k-point, so the index and κ with our DFT code's ε∞ haven't been compared with measurements.", "properties": {"density": {"bar": "met", "least_change_taken_as_resolved": "12%"}, "Young's modulus": {"bar": "missed, with an error in a change of 21% (23% among films), against a bar of 11% and 64% for predicting no change", "least_change_taken_as_resolved": "26%"}, "refractive index": {"bar": "missed, with an error in a change of 4.1% among films, against a bar of 3.5% and 19% for predicting no change", "least_change_taken_as_resolved": "7%"}, "dielectric constant κ": {"bar": "missed, with an error in a change of 37% (45% among films), against a bar of 15% and 90% for predicting no change", "least_change_taken_as_resolved": "57%"}, "mean bond length": {"bar": "missed, with an error in a change of 2.7% among films, against a bar of 2% and 22% for predicting no change", "least_change_taken_as_resolved": "4%"}, "mean coordination number": {"bar": "missed, with an error in a change of 13% (15% among films), against a bar of 10% and 69% for predicting no change", "least_change_taken_as_resolved": "17%"}}}, "atoms_in_the_cell": {"In": 36, "O": 58, "Zn": 4}, "density_g_per_cm3": 6.86, "youngs_modulus_gpa": 103.751, "mean_coordination": 5.525, "mean_bond_length_angstrom": 2.15, "formation_energy_ev_per_atom": -1.765, "static_dielectric_constant": 16.142, "refractive_index": 2.213, "bulk_modulus_gpa": 104.195, "shear_modulus_gpa": 38.886, "electronic_dielectric_constant": 4.592, "hse06_gap_between_levels_at_gamma_ev": 1.824, "failures": [], "structure_from_the_learned_potential": {"cubic_cell_side_angstrom": 10.9, "positions_angstrom": {"In": [[5.889, 5.78, 8.289], [6.863, 3.616, 2.369], [0.135, 2.845, 7.746], [4.623, 8.536, 0.69], [0.78, 1.271, 2.312], [0.705, 10.522, 7.459], [4.105, 3.014, 7.241], [1.987, 2.563, 10.37], [8.874, 9.423, 1.398], [3.036, 9.35, 4.013], [7.167, 6.5, 0.47], [3.601, 4.198, 2.603], [8.991, 6.389, 3.717], [8.043, 3.616, 9.736], [4.005, 0.776, 1.944], [10.236, 0.783, 10.28], [7.008, 0.89, 0.677], [0.703, 4.704, 4.963], [1.539, 6.739, 2.412], [6.736, 4.102, 5.483], [10.716, 9.692, 3.944], [4.346, 0.148, 9.354], [2.994, 8.046, 8.022], [8.994, 5.846, 6.956], [0.215, 6.156, 9.944], [6.282, 9.083, 3.455], [3.674, 5.722, 10.565], [9.537, 2.073, 4.878], [1.53, 9.453, 0.191], [6.408, 8.752, 7.301], [2.006, 1.802, 5.027], [9.823, 4.102, 1.452], [7.475, 1.115, 7.947], [5.524, 0.555, 5.599], [3.983, 6.293, 5.295], [9.132, 8.544, 9.055]], "O": [[5.168, 10.607, 0.331], [6.372, 4.723, 10.487], [4.827, 7.42, 7.269], [8.135, 0.979, 5.955], [2.156, 9.307, 6.618], [0.053, 9.693, 9.303], [0.282, 1.272, 6.267], [4.539, 7.988, 4.306], [1.05, 4.174, 9.189], [0.144, 2.497, 0.702], [8.031, 3.276, 4.069], [5.535, 10.635, 7.713], [5.267, 7.113, 10.197], [10.771, 5.405, 2.787], [1.287, 8.134, 3.945], [3.609, 1.251, 6.154], [4.756, 10.71, 3.72], [3.433, 6.27, 1.636], [0.741, 7.486, 0.625], [7.646, 6.034, 5.292], [2.022, 3.587, 6.51], [6.774, 9.588, 5.396], [7.535, 7.216, 8.14], [3.178, 9.344, 9.695], [9.128, 8.426, 3.25], [9.454, 5.021, 10.501], [3.037, 9.254, 1.799], [10.006, 3.926, 6.301], [6.263, 7.883, 1.792], [8.227, 2.755, 0.96], [1.65, 10.894, 3.874], [2.314, 0.784, 0.67], [9.907, 0.608, 3.399], [5.495, 2.241, 1.425], [10.406, 6.399, 5.353], [8.466, 10.678, 10.58], [4.975, 4.831, 6.338], [3.761, 2.081, 9.18], [6.048, 2.341, 6.603], [5.394, 4.391, 3.6], [7.529, 4.482, 7.794], [2.254, 6.531, 6.554], [8.048, 5.398, 2.077], [8.683, 7.838, 0.039], [4.124, 4.666, 8.759], [9.241, 2.108, 8.815], [2.898, 2.256, 3.05], [0.431, 2.857, 3.941], [7.334, 10.515, 2.319], [2.228, 6.624, 9.35], [0.971, 1.275, 8.973], [10.827, 10.398, 1.165], [2.477, 5.37, 3.99], [6.548, 1.917, 9.659], [10.383, 9.341, 6.019], [8.154, 9.934, 7.883], [3.374, 3.792, 0.502], [10.318, 6.967, 8.199]], "Zn": [[8.631, 10.042, 5.929], [0.775, 7.744, 5.973], [5.078, 3.097, 10.442], [2.269, 5.113, 7.903]]}}, "structure_relaxed_by_dft": {"cubic_cell_side_angstrom": 10.882, "positions_angstrom": {"In": [[5.868, 5.855, 8.163], [6.799, 3.687, 2.197], [0.075, 2.848, 7.724], [4.593, 8.424, 0.729], [0.771, 1.251, 2.317], [0.695, 10.51, 7.441], [4.111, 3.016, 7.241], [1.949, 2.564, 10.337], [8.844, 9.396, 1.393], [3.038, 9.36, 4.111], [7.215, 6.487, 0.474], [3.591, 4.014, 2.613], [8.993, 6.387, 3.731], [7.986, 3.607, 9.831], [3.962, 0.634, 1.929], [10.193, 0.793, 10.276], [6.963, 0.87, 0.698], [0.708, 4.71, 4.916], [1.601, 6.743, 2.376], [6.671, 4.08, 5.348], [10.704, 9.649, 3.924], [4.322, 0.128, 9.36], [2.971, 8.021, 7.987], [8.969, 5.812, 6.973], [0.215, 6.143, 9.944], [6.285, 9.062, 3.455], [3.745, 5.71, 10.531], [9.464, 2.083, 4.828], [1.542, 9.463, 0.196], [6.398, 8.806, 7.304], [1.971, 1.786, 5.047], [9.824, 4.076, 1.508], [7.462, 1.154, 7.952], [5.592, 0.605, 5.57], [3.977, 6.265, 5.205], [9.134, 8.544, 9.014]], "O": [[5.193, 10.507, 0.305], [6.318, 4.567, 0.089], [4.812, 7.473, 7.21], [8.047, 0.992, 5.914], [2.182, 9.32, 6.581], [0.077, 9.672, 9.291], [0.228, 1.274, 6.249], [4.54, 7.968, 4.264], [1.018, 4.167, 9.156], [0.15, 2.489, 0.708], [7.939, 3.217, 3.945], [5.525, 10.678, 7.698], [5.401, 7.041, 10.11], [10.808, 5.422, 2.778], [1.312, 8.102, 3.938], [3.644, 1.291, 6.108], [4.775, 10.697, 3.765], [3.518, 6.572, 1.495], [0.772, 7.491, 0.609], [7.634, 5.959, 5.303], [2.002, 3.592, 6.473], [6.785, 9.554, 5.39], [7.566, 7.263, 8.043], [3.188, 9.271, 9.689], [9.098, 8.412, 3.262], [9.432, 5.013, 10.536], [3.081, 9.386, 1.854], [9.926, 3.908, 6.263], [6.313, 7.876, 1.779], [8.264, 2.673, 0.971], [1.619, 10.86, 3.926], [2.304, 0.768, 0.591], [9.882, 0.591, 3.408], [5.382, 2.191, 1.446], [10.377, 6.374, 5.361], [8.436, 10.651, 10.564], [4.958, 4.847, 6.305], [3.721, 2.069, 9.171], [6.062, 2.414, 6.605], [5.362, 4.414, 3.548], [7.509, 4.543, 7.987], [2.26, 6.498, 6.49], [8.101, 5.41, 2.111], [8.73, 7.812, 0.02], [4.225, 4.614, 8.779], [9.2, 2.131, 8.824], [2.842, 2.136, 3.044], [0.4, 2.867, 3.912], [7.33, 10.502, 2.334], [2.26, 6.566, 9.307], [0.935, 1.279, 8.933], [10.806, 10.366, 1.187], [2.51, 5.328, 3.874], [6.514, 1.925, 9.671], [10.374, 9.322, 6.015], [8.171, 9.98, 7.876], [3.233, 3.867, 0.55], [10.332, 6.943, 8.181]], "Zn": [[8.633, 10.05, 5.915], [0.756, 7.719, 5.978], [5.006, 3.064, 10.44], [2.248, 5.096, 7.876]]}}, "run_times": ["melt and quench on the learned potential PET-MAD-S 1.6, 5 runs (98 to 103 atoms): 2,167 to 8,448 s each on 16 vCPUs (AMD EPYC, Intel Xeon).", "melt and quench on the learned potential PET-MAD-S 1.6 (101 atoms): 14,537 s on 4 vCPUs (AMD EPYC).", "r²SCAN response to a field in our DFT code, 4 runs (98 to 103 atoms): 30 to 35 s each on one H100."]}